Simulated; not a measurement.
{"formula": "Ba3MgTaNbO9", "space_group": "P3m1", "property": "Raman spectrum", "method": {"name": "harmonic modes at Γ, from force constants, Born charges and Raman tensors by perturbation theory in r²SCAN, with Placzek's formula for a powder's areas at 532 nm and 300 K, off resonance", "program": "The DFT code, with our own scripts for the modes, their symmetries and their areas", "known_error": "In our tests on 40 insulators, half of 110 measured Raman lines were met within 1.4%, and nine in ten within 7%; the line of largest area was the one that is measured strongest in 8 of 10 crystals (whose spectra we took from memory), and no efficiency was set against a measured one."}, "notes": ["Strongest means of largest area. Widths aren't calculated, and a narrow line may stand taller.", "Only a few kinds of bond are examined in naming a mode's motion, so it may also stretch others.", "Polar modes are given at their transverse frequencies, with only the Raman area that is scattered within about 15 cm⁻¹ of those. Their longitudinal and oblique waves scatter at other frequencies, and are left out of the lines, the total and the shares.", "Stability away from Γ wasn't calculated.", "The values leave out spin–orbit coupling.", "The remaining notes are on the crystal's structure and ground state.", "In a wide-gap oxide of Ti, V, Nb, Ta, Mo or W, the gap in r²SCAN is typically 0 to 15% below the measured edge of absorption, by our tests."], "structure": {"cell": {"a": 5.783, "c": 7.101}, "sites": [["Ba", "1a", 0, 0, 0], ["Ba", "1b", "1/3", "2/3", 0.3362], ["Ba", "1c", "2/3", "1/3", 0.667], ["Mg", "1a", 0, 0, 0.5028], ["Ta", "1b", "1/3", "2/3", 0.8237], ["Nb", "1c", "2/3", "1/3", 0.1797], ["O", "3d", 0.1718, 0.8282, 0.6748], ["O", "3d", 0.4993, 0.5007, 0.9996], ["O", "3d", 0.8282, 0.1718, 0.3249]], "relaxed_in": "r²SCAN", "starting_structure": "a calculated one from the Materials Project"}, "values": {"lines_allowed_by_symmetry": 25, "strongest_line_cm-1": 784, "strongest_line_percent_of_area": 45, "strongest_line_efficiency_1e-9_per_cm_per_sr": 280, "total_efficiency_1e-9_per_cm_per_sr": 610, "lines": [{"frequency_cm-1": 100, "symmetry": "A1", "area_percent_of_strongest": 1, "kinetic_energy_and_motion": "Ba 92%"}, {"frequency_cm-1": 101, "symmetry": "E", "area_percent_of_strongest": 18, "kinetic_energy_and_motion": "Ba 88%"}, {"frequency_cm-1": 103, "symmetry": "A1", "area_percent_of_strongest": 28, "kinetic_energy_and_motion": "Ba 92%"}, {"frequency_cm-1": 112, "symmetry": "E", "area_percent_of_strongest": "<1", "kinetic_energy_and_motion": "Ba 95%"}, {"frequency_cm-1": 135, "symmetry": "E", "area_percent_of_strongest": "<1", "kinetic_energy_and_motion": "Ba 54%, O 22%, Ta 19%"}, {"frequency_cm-1": 136, "symmetry": "A1", "area_percent_of_strongest": "<1", "kinetic_energy_and_motion": "Ba 53%, O 21%, Ta 17%"}, {"frequency_cm-1": 166, "symmetry": "E", "area_percent_of_strongest": 5, "kinetic_energy_and_motion": "O 59%, Nb 19%"}, {"frequency_cm-1": 171, "symmetry": "E", "area_percent_of_strongest": "<1", "kinetic_energy_and_motion": "O 95%"}, {"frequency_cm-1": 205, "symmetry": "E", "area_percent_of_strongest": 6, "kinetic_energy_and_motion": "O 68%, Ta 17%"}, {"frequency_cm-1": 234, "symmetry": "A1", "area_percent_of_strongest": 2, "kinetic_energy_and_motion": "Ta 42%, O 25%, Nb 25%"}, {"frequency_cm-1": 262, "symmetry": "E", "area_percent_of_strongest": 1, "kinetic_energy_and_motion": "O 95%"}, {"frequency_cm-1": 278, "symmetry": "A1", "area_percent_of_strongest": "<1", "kinetic_energy_and_motion": "O 41%, Mg 34%, Nb 23%"}, {"frequency_cm-1": 279, "symmetry": "E", "area_percent_of_strongest": 3, "kinetic_energy_and_motion": "O 54%, Nb 33%"}, {"frequency_cm-1": 313, "symmetry": "E", "area_percent_of_strongest": "<1", "kinetic_energy_and_motion": "Mg 88%"}, {"frequency_cm-1": 321, "symmetry": "A1", "area_percent_of_strongest": "<1", "kinetic_energy_and_motion": "Mg 55%, O 20%, Nb 18%"}, {"frequency_cm-1": 382, "symmetry": "E", "area_percent_of_strongest": 40, "kinetic_energy_and_motion": "O 94%"}, {"frequency_cm-1": 407, "symmetry": "E", "area_percent_of_strongest": "<1", "kinetic_energy_and_motion": "O 99%"}, {"frequency_cm-1": 429, "symmetry": "A1", "area_percent_of_strongest": 5, "kinetic_energy_and_motion": "O 94%"}, {"frequency_cm-1": 435, "symmetry": "A1", "area_percent_of_strongest": 5, "kinetic_energy_and_motion": "O 92%"}, {"frequency_cm-1": 498, "symmetry": "E", "area_percent_of_strongest": "<1", "kinetic_energy_and_motion": "O 99%; stretches Ta–O and Nb–O"}, {"frequency_cm-1": 566, "symmetry": "A1", "area_percent_of_strongest": "<1", "kinetic_energy_and_motion": "O 94%; stretches Ta–O and Nb–O"}, {"frequency_cm-1": 568, "symmetry": "E", "area_percent_of_strongest": "<1", "kinetic_energy_and_motion": "O 92%; stretches Nb–O and Ta–O"}, {"frequency_cm-1": 620, "symmetry": "E", "area_percent_of_strongest": "<1", "kinetic_energy_and_motion": "O 95%; stretches Ta–O and Nb–O"}, {"frequency_cm-1": 784, "symmetry": "A1", "area_percent_of_strongest": 100, "kinetic_energy_and_motion": "O 96%; stretches Nb–O"}, {"frequency_cm-1": 802, "symmetry": "A1", "area_percent_of_strongest": 3, "kinetic_energy_and_motion": "O 99%; stretches Ta–O"}], "optical_modes_by_where_symmetry_allows_them": {"Raman and infrared": "11A1 + 14E", "neither Raman nor infrared": "3A2"}, "mean_electronic_permittivity": 4.37}, "ground_state": {"method": "r²SCAN", "program": "dft", "energy_above_hull_meV_per_atom": 0, "magnetic_order": "none"}, "notes_on_the_results": {"notes": ["In the vibration at 784 cm⁻¹, with the largest move of an atom taken as 0.1 Å, the first-order changes of length include +0.02 to +0.11 Å for Nb–O (1.92 to 2.11 Å long, and changing most at 1.92), −0.03 to +0.06 Å for Ta–O (1.93 to 2.08 Å long, and changing most at 1.93) and −0.10 to −0.05 Å for Mg–O (2.11 to 2.14 Å long, and changing most at 2.14).", "For the three strongest lines, the sites with at least 15% of the kinetic energy are: O3 (70%) and O1 (21%) in the A1 line at 784 cm⁻¹; O3 (53%) and O1 (41%) in the E line at 382 cm⁻¹; Ba3 (61%) and Ba2 (28%) in the A1 line at 103 cm⁻¹. An element's sites are numbered in the structure's order."]}, "run_times": {"this_property": ["r²SCAN DFPT Γ-point phonons, permittivity and Born charges with their ground state (15 atoms, 4×4×4 k-mesh, further k-points of its own for the field's response): 3.1 min on 4 vCPUs (Intel Xeon Platinum 8259CL).", "r²SCAN DFPT Raman tensors and χ⁽²⁾ with their ground state (15 atoms, 3×3×3 k-mesh, 180-point k-mesh for the density and further k-points of its own for the field's response): 57 s on 16 vCPUs (AMD EPYC).", "Together these used 28 vCPU-minutes."]}}